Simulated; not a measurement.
{"formula": "C6H5NO2S3", "space_group": "P2_1/c", "property": "effective masses", "method": {"name": "r²SCAN+rVV10 without spin–orbit coupling or phonons, as the bare bands' conductivity masses, averaged over each edge's carriers at 300 K", "program": "The DFT code and BoltzTraP2 26.3.1"}, "notes": ["A carrier's mass is the harmonic mean over directions.", "The distance to the next band is the least at one k-point, among the states within 0.1 eV of the edge.", "A density-of-states mass gives the effective density of states at 300 K, and can lie under the conductivity mass where a band isn't parabolic.", "Values are capped at 50 mₑ. A heavier mass is only rough, and the interpolation's noise can make it far too light.", "Coordinates of k are in the reciprocal axes of the conventional cell.", "The remaining notes are on the crystal's structure and ground state.", "In a crystal of molecules, the gap in r²SCAN+rVV10 was typically 35 to 45% narrower than by G₀W₀ in our tests."], "structure": {"cell": {"a": 8.424, "b": 8.945, "c": 11.424, "beta": 110.19}, "sites": [["C", "4e", 0.0097, 0.1683, 0.3794], ["C", "4e", 0.1616, 0.2211, 0.0849], ["C", "4e", 0.1919, 0.5591, 0.9057], ["C", "4e", 0.2366, 0.033, 0.5066], ["C", "4e", 0.2763, 0.0979, 0.0691], ["C", "4e", 0.4307, 0.6975, 0.0769], ["H", "4e", 0.0356, 0.1776, 0.0712], ["H", "4e", 0.2118, 0.2287, 0.6775], ["H", "4e", 0.2313, 0.0558, 0.9736], ["H", "4e", 0.2767, 0.0053, 0.1314], ["H", "4e", 0.4058, 0.1376, 0.0908], ["O", "4e", 0.0932, 0.73, 0.654], ["O", "4e", 0.4617, 0.2151, 0.8653], ["N", "4e", 0.1372, 0.1588, 0.4931], ["S", "4e", 0.018, 0.0102, 0.2866], ["S", "4e", 0.2976, 0.727, 0.9191], ["S", "4e", 0.3968, 0.5221, 0.1405]], "relaxed_in": "r²SCAN+rVV10", "starting_structure": "a measured one from the Crystallography Open Database"}, "values": {"electron_mass_mₑ": 13, "electron_masses_by_direction_mₑ": {"along b": 9.6, "along c": 9.8, "normal to the bc plane": 32}, "electron_density_of_states_mass_mₑ": 7.7, "effective_density_of_conduction_states_at_300_K_per_cm3": 5.3e+20, "conduction_bottom_at": "zone-boundary point k = (0.5, 0, 0)", "distance_to_the_next_conduction_band_eV": 0.0, "hole_mass_mₑ": 15, "hole_masses_by_direction_mₑ": {"along a": 7.7, "along b": 14, "normal to the ab plane": "over 50"}, "hole_density_of_states_mass_mₑ": 12, "effective_density_of_valence_states_at_300_K_per_cm3": 9.8e+20, "valence_top_at": "Γ", "distance_to_the_next_valence_band_eV": 0.0}, "ground_state": {"method": "r²SCAN+rVV10", "program": "dft", "energy_above_hull_meV_per_atom": 235, "magnetic_order": "none"}, "notes_on_the_results": {"notes": ["Holes, whose edge lies at Γ: 7.68 mₑ along a, 14.5 along b and 320 normal to the ab plane, with a harmonic mean of 14.8. Their density-of-states mass, with all bands and valleys, is 11.5 mₑ. At the edge's own wavevector, the next band lies 0.01 eV lower. Among the states within 0.1 eV of the edge, that vertical distance falls to zero."], "on_the_method": {"known_error": "We have no test on crystals of molecules or on bands as narrow as its electrons' and holes', whose masses depend strongly on the functional, and whose real carriers often hop as small polarons."}}, "run_times": {"this_property": ["r²SCAN+rVV10 single point with band energies, 5 runs (68 atoms, 18 k-points): from 14 s (bands at 1 k-point) to 95 s (bands at 320 k-points) on 16 vCPUs, summing to 4.7 min.", "BoltzTraP2, band interpolation and Boltzmann transport (68 atoms, 12 bands, 160 irreducible k-points): 4 s on 4 vCPUs (AMD EPYC).", "Together these used 76 vCPU-minutes."]}}